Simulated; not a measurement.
{"title": "The residual resistivity of RhSi (MnP type) with a long-range order of 0.76", "composition, at.%": {"Si": 50.0, "Rh": 50.0}, "the perfect crystal": "RhSi (MnP type), Pnma (62)", "series": ["The residual resistivity of RhSi (MnP type) as it loses its order", "The residual resistivity of silicides with a long-range order of about 0.75"], "method": "The Kubo–Greenwood formula, summed by our own script on the levels and velocities of plane-wave PAW DFT in VASP 6.6.1, in r²SCAN, PBEsol and LDA, all on structures that PBEsol relaxed at 400 eV on 2×2×2 k-points. Each method has one self-consistent run on each cell, on 8 other inequivalent k-points, at 400 eV, with a Gaussian smearing of 0.1 eV and the PBE PAW datasets Si and Rh. The runs have no spin, and no moments were tried. A periodic cell conducts perfectly by itself, so each one's conductivity, as a mean over directions, was summed with an added scattering rate η of 0.1 to 0.5 eV (a Lorentzian's half width), and fitted to 1/(ρ + aη) + cη. The result is the cells' mean ρ, and the extrapolation is our own. The atoms are at rest, so it leaves out phonons, as well as grain boundaries, surfaces, spin–orbit coupling and localisation beyond the cell.", "structures found by": "Three supercells of different shapes each had 100 Si and 100 Rh sites. In each, 12 random atoms of each element swapped places. The long-range order is 1 less the shares of each element's sites that hold the other, so that 0 is random. Each cell was shaken and relaxed on the learned potential PET-MAD, and PBEsol then relaxed its atoms and its cell. The disorder is frozen in, and wasn't annealed. We didn't calculate whether the crystal would hold so much, or would hold it in this form, so a real film may instead have other defects, clusters or a second phase.", "our tests": "We compared about 680 of our results with about 3 defects for each 100 sites, in PBEsol, with the dilute limit by another method and program, which they needn't match exactly. In hosts with ample carriers, about 530 defects with no spin gave a median of 0.99 times that limit, with four fifths between 0.78 and 1.22 times, and all between 0.3 and 2.5. Another 70 weak scatterers, whose limit is under 5 µΩ·cm, gave 0.8 to 2.3 times, and 34 that were run with spin 0.2 to 1.9. In semimetals and other hosts with few carriers, 46 gave 0.1 to 3.3 times. That leaves out the cases that we call unresolved and ten whose guests lay in another place, and no larger amount was compared. The functionals share these errors, so their spread is no bound on them.", "lab check": "This method narrowly passed its lab check on crystals. r²SCAN (or PBEsol, for three with moments) was off by a factor of 1.32 on average, where our limit for passing is 1.35, against the measured residual resistivities of 21 crystals with 2 to 26% of vacancies or solutes. It gave 0.6 to 1.3 times the measured value, but 3.5 times for one nitride whose perfect crystal is unstable. It put in the right order all ten pairs that differ only in amount, and whose measured values differ by over 20%. None had interstitials or exchanged atoms, and none was of NiAl, TiN, Ru, Mo, Rh or Ir.", "doubts": ["Some of these results are doubtful; see the notes after them."], "results": {"r²SCAN": {"the residual resistivity, in µΩ·cm": 287, "the same from each cell alone, µΩ·cm": [257, 293, 311], "the same from η of 0.2 to 0.6 eV, µΩ·cm": 282, "the same for the perfect crystal, which should give zero, µΩ·cm": 26.9, "states at the Fermi level, per eV and atom": 0.35, "the perfect crystal's states there": 0.26, "energy over the perfect crystal, eV per atom": 0.227}, "PBEsol": {"the residual resistivity, in µΩ·cm": 273, "the same from each cell alone, µΩ·cm": [244, 280, 294], "the same from η of 0.2 to 0.6 eV, µΩ·cm": 268, "the same for the perfect crystal, which should give zero, µΩ·cm": 31.8, "states at the Fermi level, per eV and atom": 0.38, "the perfect crystal's states there": 0.28, "energy over the perfect crystal, eV per atom": 0.224}, "LDA": {"the residual resistivity, in µΩ·cm": 270, "the same from each cell alone, µΩ·cm": [242, 277, 291], "the same from η of 0.2 to 0.6 eV, µΩ·cm": 265, "the same for the perfect crystal, which should give zero, µΩ·cm": 31.9, "states at the Fermi level, per eV and atom": 0.38, "the perfect crystal's states there": 0.29, "energy over the perfect crystal, eV per atom": 0.226}}, "the methods' range, as % of their mean": 6, "each element's rough share of the states at the Fermi level within the atoms' spheres, in r²SCAN, %": {"Si": 12, "Rh": 88}, "the relaxed cells, in PBEsol": {"density, g/cm³": 7.78, "the perfect crystal's density, g/cm³": 8.05, "swelling over the perfect crystal with as many sites, % by volume (unsure by 0.5 points or more)": 3.5, "the largest principal strain of any cell against the perfect crystal, at equal volumes, % (unsure by up to 2 points)": 7.2, "rms move of the atoms from their sites, Å": 0.58, "shortest and typical distance from an atom of the first element to the nearest of the second, Å": {"Rh–Rh": [2.5, 2.78], "Rh–Si": [2.22, 2.35], "Si–Si": [2.33, 2.61]}}, "the first cell": {"vectors, Å": [[-5.505, 13.326, 0.018], [-10.945, -6.644, -6.167], [-5.478, -3.302, 12.323]], "atoms, Å": [["Si", -7.25, -2.31, -0.32], ["Si", -14.89, -4.35, 6.69], ["Si", -7.25, -0.78, -3.29], ["Si", -9.51, -2.34, -2.26], ["Si", -7.24, 0.92, -0.48], ["Si", -14.59, -0.62, 6.46], ["Si", -10.08, 1.14, -2.29], ["Si", -11.86, -0.45, 9.04], ["Si", -13.77, -1.98, 8.35], ["Si", -12.64, 1.01, 5.93], ["Si", -14.79, 2.59, 0.53], ["Si", -15.59, 0.97, 3.59], ["Si", -11.91, 2.32, 2.77], ["Si", -7.05, 4.27, -0.31], ["Si", -14.88, 2.42, 6.55], ["Si", -11.87, 2.56, 9.01], ["Si", -12.57, 4.12, 5.71], ["Si", -14.53, 6.13, 0.4], ["Si", -15.56, 4.52, 3.68], ["Si", -11.77, 6.0, 2.64], ["Si", -13.59, 4.21, 2.14], ["Si", -7.25, 7.44, -0.3], ["Si", -14.35, 5.76, 6.66], ["Si", -9.69, 7.67, -2.68], ["Si", -12.63, 7.58, 5.57], ["Si", -8.97, -4.15, 0.54], ["Si", -9.67, -5.72, 3.75], ["Si", -11.84, 9.28, 2.77], ["Si", -6.94, 10.82, 0.04], ["Si", -8.98, -3.98, 6.4], ["Si", -12.26, 8.01, 9.76], ["Si", -10.0, -5.8, 9.4], ["Si", -7.11, -2.22, 5.78], ["Si", -9.63, -0.73, 0.87], ["Si", -9.97, -2.28, 3.5], ["Si", -6.5, -0.66, 2.8], ["Si", -3.71, 0.67, -0.53], ["Si", -9.07, -0.62, 6.77], ["Si", -10.04, -2.23, 9.53], ["Si", -6.54, -0.81, 8.8], ["Si", -11.6, -2.05, 7.18], ["Si", -7.12, 0.9, 5.85], ["Si", -9.1, 2.66, 0.35], ["Si", -9.95, 0.73, 3.38], ["Si", -6.27, 2.46, 2.59], ["Si", -7.26, 0.71, 11.95], ["Si", -9.1, 2.48, 6.49], ["Si", -9.82, 0.91, 9.88], ["Si", -6.25, 2.54, 8.77], ["Si", -8.2, 2.88, 10.31], ["Si", -7.1, 4.06, 5.68], ["Si", -9.12, 5.68, 0.92], ["Si", -9.92, 4.08, 3.6], ["Si", -6.43, 5.77, 2.8], ["Si", -17.93, -2.31, 5.98], ["Si", -9.26, 5.65, 6.54], ["Si", -10.14, 4.54, 9.39], ["Si", -17.36, -0.96, 2.71], ["Si", -7.15, 7.34, 5.83], ["Si", -9.94, 7.69, 3.76], ["Si", -6.51, 8.89, 3.02], ["Si", -9.8, 9.08, 1.34], ["Si", -9.08, 8.9, 6.82], ["Si", -17.05, 2.64, 2.44], ["Si", -18.05, 4.43, -0.63], ["Si", -3.81, -1.95, -0.27], ["Si", -4.29, -2.31, 3.7], ["Si", -3.65, -0.66, 6.47], ["Si", -4.85, -2.9, 9.65], ["Si", -17.22, 6.16, 2.99], ["Si", -18.81, 4.72, 1.81], ["Si", -6.06, -3.59, 7.65], ["Si", -17.31, 5.15, 5.52], ["Si", -12.53, -5.82, -0.24], ["Si", -4.17, 0.99, 3.13], ["Si", -12.7, -5.65, 5.89], ["Si", -14.68, -4.18, 0.44], ["Si", -15.49, -5.8, 3.54], ["Si", -11.87, -4.22, 2.82], ["Si", -12.66, -2.47, -0.34], ["Si", -3.72, 6.08, 0.58], ["Si", -4.29, 4.14, 3.55], ["Si", -11.78, -0.57, -3.48], ["Si", -12.61, -2.25, 4.3], ["Si", -14.52, -0.83, 0.55], ["Si", -15.33, -2.53, 3.52], ["Si", -12.73, 0.99, -0.36], ["Si", -14.49, 2.54, -5.85], ["Si", -15.37, 0.87, -2.47], ["Si", -11.81, 2.87, -3.4], ["Si", -12.84, 4.17, -0.24], ["Si", -20.6, 1.86, 6.14], ["Si", -15.41, 4.32, -2.55], ["Si", -17.92, 2.56, 7.04], ["Si", -10.94, 5.57, -0.92], ["Si", -12.29, 7.72, -0.17], ["Si", -14.64, -7.61, 6.53], ["Si", -9.73, -5.66, -2.69], ["Si", -11.91, 9.11, -3.39], ["Si", -1.01, 1.41, 0.57], ["Rh", -11.76, -2.71, -2.6], ["Rh", -13.68, -6.0, 8.08], ["Rh", -10.94, -2.82, -5.08], ["Rh", -5.69, -0.76, -1.38], ["Rh", -8.2, 2.64, -1.83], ["Rh", -16.09, -2.29, 7.54], ["Rh", -5.43, 2.53, -1.1], ["Rh", -13.72, 1.03, 1.85], ["Rh", -13.77, 2.71, 4.23], ["Rh", -16.39, 0.69, 1.28], ["Rh", -10.94, 2.32, 4.91], ["Rh", -10.66, 5.37, -3.15], ["Rh", -13.72, 0.98, 8.06], ["Rh", -8.22, 5.68, -1.78], ["Rh", -16.53, 0.62, 6.97], ["Rh", -5.26, 6.04, -1.19], ["Rh", -13.62, 5.72, 4.24], ["Rh", -16.33, 4.58, 1.28], ["Rh", -10.93, 5.86, 4.9], ["Rh", -11.99, 5.75, 8.84], ["Rh", -13.56, 3.85, 7.95], ["Rh", -8.32, 9.69, -1.65], ["Rh", -16.25, 4.24, 7.48], ["Rh", -11.07, 5.6, 11.34], ["Rh", -13.43, 7.58, 2.01], ["Rh", -8.15, -3.86, 4.27], ["Rh", -10.73, -5.75, 1.43], ["Rh", -10.92, 9.48, 5.24], ["Rh", -10.54, -3.93, 8.1], ["Rh", -13.68, 7.76, 7.88], ["Rh", -10.85, -6.36, 7.07], ["Rh", -11.57, 9.56, 11.48], ["Rh", -8.15, -2.29, 1.88], ["Rh", -8.23, -0.67, 4.4], ["Rh", -10.82, -2.8, 1.19], ["Rh", -5.44, -0.65, 4.98], ["Rh", -8.13, -2.42, 8.01], ["Rh", -8.22, -0.86, 10.5], ["Rh", -16.36, -7.67, 4.79], ["Rh", -8.16, 0.91, 1.76], ["Rh", -8.17, 2.35, 4.31], ["Rh", -10.88, 1.31, 0.96], ["Rh", -5.42, 2.38, 4.89], ["Rh", -8.11, 1.13, 8.21], ["Rh", -10.85, 1.01, 7.52], ["Rh", -16.63, -4.1, 5.0], ["Rh", -8.06, 3.96, 2.0], ["Rh", -8.2, 5.75, 4.38], ["Rh", -10.95, 4.17, 1.33], ["Rh", -5.39, 5.73, 5.0], ["Rh", -8.11, 4.05, 8.0], ["Rh", -8.27, 5.37, 10.46], ["Rh", -10.83, 3.91, 7.22], ["Rh", -16.37, -0.95, 4.82], ["Rh", -9.66, 7.53, -0.35], ["Rh", -8.24, 7.54, 2.12], ["Rh", -8.21, 9.15, 4.66], ["Rh", -16.45, 2.65, -1.05], ["Rh", -18.64, 1.1, 5.23], ["Rh", -10.02, 7.58, 9.98], ["Rh", -8.19, 7.0, 8.07], ["Rh", -19.29, 2.74, 2.87], ["Rh", -10.97, 7.49, 7.3], ["Rh", -16.55, 2.79, 4.9], ["Rh", -16.06, 6.06, -4.22], ["Rh", -8.11, 10.48, 2.2], ["Rh", -2.65, -0.49, 4.22], ["Rh", -5.41, -2.22, 1.41], ["Rh", -16.3, 6.06, -1.24], ["Rh", -19.33, 3.76, 5.35], ["Rh", -13.63, -7.16, 4.28], ["Rh", -3.17, 2.24, 1.17], ["Rh", -12.02, -5.31, -3.33], ["Rh", -2.57, -0.43, 1.17], ["Rh", -13.68, -4.26, -1.71], ["Rh", -5.43, 0.68, 1.16], ["Rh", -10.83, -4.42, -1.03], ["Rh", -13.59, -5.76, 1.9], ["Rh", -13.78, -4.26, 4.39], ["Rh", -5.4, 0.76, 7.46], ["Rh", -10.97, -3.99, 5.1], ["Rh", -13.55, -2.02, -4.33], ["Rh", -13.58, -0.68, -1.75], ["Rh", -5.31, 4.35, 1.3], ["Rh", -10.84, -0.71, -1.11], ["Rh", -11.66, -0.71, 2.62], ["Rh", -13.58, -2.69, 1.9], ["Rh", -13.71, -0.27, 4.34], ["Rh", -16.29, -2.46, 1.21], ["Rh", -10.95, -0.8, 5.29], ["Rh", -13.51, 1.04, -4.21], ["Rh", -13.72, 2.6, -1.76], ["Rh", -5.45, 7.41, 1.4], ["Rh", -10.94, 3.07, -1.24], ["Rh", -13.68, 4.14, -4.2], ["Rh", -13.31, 6.04, -1.6], ["Rh", -5.31, 10.14, 1.5], ["Rh", -13.55, 7.6, -4.22], ["Rh", -8.1, -4.16, -1.71], ["Rh", -10.99, 9.68, -1.14]]}, "notes_on_the_results": {"doubts": ["The perfect crystal should give zero, but gives 27 µΩ·cm in r²SCAN, 32 µΩ·cm in PBEsol and 32 µΩ·cm in LDA, as the fit can take low transitions between a crystal's own bands for scattering. But these cells' spectrum in PBEsol is flat on average up to 0.3 eV, and each method's value is within 10% of what its lowest 0.05 eV gives with no fit, so the fit probably doesn't err so here.", "The perfect crystal has few or slow carriers, which so few k-points sample poorly, so with few or weak defects the value may be off severalfold.", "In the relaxation up to 22% of a cell's atoms on sites moved by over 0.6 Å, so the lattice has partly rebuilt itself, and the name says only how it began.", "A cell changed its shape by 7%, which a film's surroundings might not allow."]}, "run_times": ["relaxations with the learned potential PET-MAD, and not DFT, 4 runs (200 atoms): 24 to 106 s each on 4 vCPUs (Intel Xeon).", "PBEsol relaxation, in VASP, 6 runs (200 atoms): 1,104 to 4,722 s each on 32 vCPUs (AMD EPYC, Intel Xeon).", "r²SCAN single point with optical matrix elements, in VASP, 6 runs (200 atoms): 1,760 to 2,958 s each on 32 vCPUs (AMD EPYC, Intel Xeon).", "PBEsol single point with optical matrix elements, in VASP, 6 runs (200 atoms): 848 to 2,901 s each on 32 vCPUs (AMD EPYC, Intel Xeon).", "LDA single point with optical matrix elements, in VASP, 6 runs (200 atoms): 1,538 to 2,623 s each on 32 vCPUs (AMD EPYC, Intel Xeon)."]}